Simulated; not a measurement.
{"formula": "PbTe", "space_group": "Fm-3m", "property": "Seebeck coefficient against doping and temperature", "of": {"carriers": "electrons"}, "method": {"name": "Boltzmann equation at a constant relaxation time, on r²SCAN's bands with spin–orbit coupling and without rVV10", "program": "The DFT code and BoltzTraP2 26.3.1", "known_error": "In our tests on six undoped semimetals at 300 K, it had the wrong sign in four, and missed the measured coefficients by 9 to 177 μV/K. In later tests with the DFT code on ScAs and WSi₂, whose bands overlap by over 1 eV, it had the right signs, and missed their small coefficients by up to 7 μV/K. In our tests on 18 doped crystals with gaps under 1 eV in r²SCAN, it missed 76 measured coefficients by 24 μV/K in the median, and nine in ten by under 100."}, "notes": ["BoltzTraP2 interpolated the bands from 254 k-points that symmetry leaves distinct, and misses further points near the edges by about 3 meV.", "The undoped values hang on the gap, and the coefficient above all on the assumption that electrons and holes have the same relaxation time.", "Each mass is that of one parabolic band with as many electrons and the same conductivity or Seebeck coefficient. Those are of the electrons alone, and count the undoped crystal's own among them.", "While one sign of carrier conducts, the coefficient depends on how the relaxation time changes with energy, and not on its length. The second set of values has scattering in proportion to the density of states, which in doped crystals missed measurements by more, nearly always falling short, and sometimes had the wrong sign.", "Doping only moves the Fermi level in the static crystal's bands, which is crude at 10²¹ per cm³. Phonon drag and polarons are left out, and whether the crystal can be so doped or so heated isn't calculated.", "The remaining notes are on the crystal's structure and ground state.", "The ground state's two gaps alone don't show whether spin–orbit coupling has inverted the bands.", "Without spin–orbit coupling, the gap in r²SCAN+rVV10 of a compound of Pb, Bi or Po can be far wider than the real one, as it is in PbTe and Bi₂Te₃.", "With spin–orbit coupling a gap in r²SCAN+rVV10 is usually too narrow, unless the bands are inverted, so it needn't be nearer the real one than the gap without."], "caution": "Some of these results are doubtful; see the notes after them.", "values": {"net_doping_per_cm3": [1e+18, 1e+19, 1e+20, 1e+21], "seebeck_coefficient_microvolt_per_K": {"300 K": [-210, -95, -43, null], "600 K": [-51, -150, -87, null], "900 K": [-9, -69, -128, null]}, "seebeck_coefficient_with_scattering_by_density_of_states_microvolt_per_K": {"300 K": [-148, -26, 0, null], "600 K": [-91, -71, -5, null], "900 K": [-71, -67, -19, null]}, "conductivity_over_relaxation_time_1e18_per_ohm_m_s": {"300 K": [0.69, 4.7, 23, null], "600 K": [2.1, 4.2, 22, null], "900 K": [6.2, 6.8, 21, null]}, "undoped_seebeck_coefficient_microvolt_per_K": {"300 K": -29, "600 K": -17, "900 K": -1}, "undoped_seebeck_coefficient_with_scattering_by_density_of_states_microvolt_per_K": {"300 K": -83, "600 K": -87, "900 K": -71}, "undoped_conductivity_over_relaxation_time_1e18_per_ohm_m_s": {"300 K": 0.25, "600 K": 2.0, "900 K": 6.1}, "undoped_carriers_of_each_sign_per_cm3": {"300 K": 2.1e+17, "600 K": 3.1e+18, "900 K": 1.4e+19}, "fermi_level_above_the_conduction_band_bottom_eV": {"300 K": [0.0, 0.1, 0.29, null], "600 K": [-0.01, 0.06, 0.27, null], "900 K": [0.03, 0.05, 0.24, null]}, "conductivity_mass_in_electron_masses": {"300 K": [0.043, 0.06, 0.12, null], "600 K": [0.067, 0.076, 0.13, null], "900 K": [0.097, 0.1, 0.14, null]}, "seebeck_mass_in_electron_masses": {"300 K": [0.13, 0.16, 0.31, null], "600 K": [0.18, 0.19, 0.33, null], "900 K": [0.25, 0.26, 0.37, null]}, "highest_power_factor_over_relaxation_time_1e10_W_per_m_K2_s": {"300 K": 6.3, "600 K": 27, "900 K": 61}, "doping_at_that_power_factor_per_cm3": {"300 K": 4e+20, "600 K": 4e+20, "900 K": 5e+20}, "seebeck_coefficient_at_that_power_factor_microvolt_per_K": {"300 K": -32, "600 K": -63, "900 K": -93}, "with_a_coefficient_of_at_least_100_microvolt_per_K": {"highest_power_factor_over_relaxation_time_1e10_W_per_m_K2_s": {"300 K": 4.4, "600 K": 16, "900 K": 52}, "doping_at_that_power_factor_per_cm3": {"300 K": 4e+18, "600 K": 6e+19, "900 K": 3e+20}, "seebeck_coefficient_at_that_power_factor_microvolt_per_K": {"300 K": -133, "600 K": -101, "900 K": -101}}, "gap_of_these_bands_eV": 0.1}, "structure": {"cell": {"a": 6.49}, "sites": [["Pb", "4a", 0, 0, 0], ["Te", "4b", 0.5, 0.5, 0.5]], "relaxed_in": "r²SCAN+rVV10", "starting_structure": "a calculated one from the Materials Project"}, "ground_state": {"method": "r²SCAN+rVV10", "program": "dft", "energy_above_hull_meV_per_atom": 0, "magnetic_order": "none"}, "notes_on_the_results": {"notes": ["The undoped crystal's own electrons and holes change the coefficient by 10 μV/K or more up to 10¹⁸ per cm³ at 300 K, up to 10¹⁹ at 600 K and up to 10¹⁹ at 900 K, and the second set's often at heavier doping and lower temperature too. Those values hang on the gap, and on giving electrons and holes the same relaxation time. r²SCAN usually makes a gap too narrow. HSE06 gives these bands a gap of 0.19 eV.", "The bands have a gap of 0.10 eV, against a gap of 1.05 eV without spin–orbit coupling. A narrow gap or an overlap can change much with the method, and these results with it.", "Within 0.3 eV of their bottom, the conduction bands have minima at L (4 valleys). Valleys with a barrier of under 15 meV between them count as one.", "A null Seebeck coefficient at one doping is where the Fermi level would lie over 0.5 eV beyond the gap, which wasn't calculated.", "The highest power factor is sought among the dopings of 10¹⁷ to 10²¹ per cm³ that give the coefficient the carriers' own sign, and leave the Fermi level within 0.5 eV of the gap. At 300, 600 and 900 K it is still rising at one of those limits. At 300, 600 and 900 K its coefficient is under 100 μV/K in size, so the carriers' own conduction of heat would leave a poor thermoelectric.", "The remaining notes are on the crystal's structure and ground state.", "The crystal's relaxation began in space group Pnma with 8 atoms in the primitive cell, and ended within 0.03 Å of the higher symmetry of space group Fm-3m."]}, "run_times": {"this_property": ["r²SCAN single point, 2 runs (2 atoms): 5 s (5×5×5 k-mesh) and 5 s (8×8×8 k-mesh) on 4 vCPUs (AMD EPYC).", "r²SCAN single point with band energies, 2 runs (2 atoms, 5×5×5 k-mesh): 6 s (bands at 47 k-points) and 6 s (bands at 13 k-points) on 4 vCPUs (AMD EPYC).", "r²SCAN+SOC single point with band energies, 4 runs (2 atoms, 5×5×5 k-mesh): from 8 s (bands at 29 k-points) to 13 s (bands at 77 k-points) on 4 vCPUs (AMD EPYC), summing to 43 s.", "BoltzTraP2, band interpolation and Boltzmann transport (2 atoms, 3 bands, 254 irreducible k-points): 15 s on 4 vCPUs (AMD EPYC).", "BoltzTraP2, band interpolation and search for valleys (2 atoms, 3 bands, 254 irreducible k-points): 17 s on 4 vCPUs (AMD EPYC).", "Together these used 6.5 vCPU-minutes."]}}